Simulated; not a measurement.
{"formula": "La2P4O13", "space_group": "C222_1", "property": "electric field gradients and quadrupole couplings", "method": {"name": "r²SCAN", "program": "dft", "known_error": "In our tests on 74 crystals, 83 quadrupole couplings of various elements lay typically 10% from the measured ones, and within 25% four times in five, though small ones can be far off."}, "notes": ["The gradients are for atoms at rest. Vzz is the tensor's principal value of largest size. A coupling is the size of eQVzz/h, for the isotope's tabulated quadrupole moment Q (Stone, IAEA, INDC(NDS)-0833, 2021). A site's number counts its element's sites in the structure's order.", "The remaining notes are on the crystal's structure and ground state.", "The gap in r²SCAN is typically 20 to 30% too narrow, by our tests."], "caution": "Some of these results are doubtful; see the notes after them.", "values": {"sites": {"La": {"Vzz_1e21_V_per_m2": -5.41, "asymmetry": 0.66, "Vzz_axis": "at 32° to its shortest bond (to O)", "isotope": "139La", "quadrupole_coupling_size_MHz": 27.0, "highest_NQR_line_MHz": 5.51}, "P1": {"Vzz_1e21_V_per_m2": -6.46, "asymmetry": 0.83}, "P2": {"Vzz_1e21_V_per_m2": 5.22, "asymmetry": 0.53}, "O1": {"Vzz_1e21_V_per_m2": 14.2, "asymmetry": 0.23, "isotope": "17O", "quadrupole_coupling_size_MHz": 8.77, "highest_NQR_line_MHz": 2.6}, "O2": {"Vzz_1e21_V_per_m2": 8.52, "asymmetry": 0.27, "isotope": "17O", "quadrupole_coupling_size_MHz": 5.27, "highest_NQR_line_MHz": 1.56}, "O3": {"Vzz_1e21_V_per_m2": 8.23, "asymmetry": 0.1, "isotope": "17O", "quadrupole_coupling_size_MHz": 5.09, "highest_NQR_line_MHz": 1.53}, "O4": {"Vzz_1e21_V_per_m2": 8.38, "asymmetry": 0.18, "isotope": "17O", "quadrupole_coupling_size_MHz": 5.19, "highest_NQR_line_MHz": 1.55}, "O5": {"Vzz_1e21_V_per_m2": 13.5, "asymmetry": 0.43, "isotope": "17O", "quadrupole_coupling_size_MHz": 8.37, "highest_NQR_line_MHz": 2.43}, "O6": {"Vzz_1e21_V_per_m2": 8.58, "asymmetry": 0.2, "isotope": "17O", "quadrupole_coupling_size_MHz": 5.31, "highest_NQR_line_MHz": 1.58}, "O7": {"Vzz_1e21_V_per_m2": 8.33, "asymmetry": 0.11, "isotope": "17O", "quadrupole_coupling_size_MHz": 5.16, "highest_NQR_line_MHz": 1.54}}}, "structure": {"cell": {"a": 7.354, "b": 17.984, "c": 8.891}, "sites": [["La", "8c", 0.2484, 0.1456, 0.3599], ["P", "8c", 0.2052, 0.065, 0.7353], ["P", "8c", 0.2421, 0.3422, 0.4996], ["O", "4b", 0, 0.9079, 0.25], ["O", "8c", 0.0846, 0.1494, 0.0937], ["O", "8c", 0.0835, 0.3456, 0.6106], ["O", "8c", 0.2103, 0.387, 0.1177], ["O", "8c", 0.2187, 0.4161, 0.3981], ["O", "8c", 0.2175, 0.0169, 0.2866], ["O", "8c", 0.242, 0.276, 0.3972]], "relaxed_in": "r²SCAN", "starting_structure": "a calculated one from the Materials Project"}, "ground_state": {"method": "r²SCAN", "program": "dft", "energy_above_hull_meV_per_atom": 20, "magnetic_order": "none"}, "notes_on_the_results": {"notes": ["Where the asymmetry is near 1, Vzz's sign and axis say little.", "The remaining notes are on the crystal's structure and ground state.", "Another structure of this formula, one from the Materials Project in space group C2/c, lies 10 meV per atom below the crystal."]}, "run_times": {"this_property": ["r²SCAN single point with electric field gradients (38 atoms, 90 k-points): 26 s on 16 vCPUs (AMD EPYC)."]}}